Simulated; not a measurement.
{"formula": "HfW2O8", "space_group": "P-3m1", "property": "refractive index and optical absorption", "method": {"name": "r²SCAN+rVV10 by independent particles, moved to HSE06's gap, without excitons, local fields, phonons or spin–orbit coupling", "program": "dft", "known_error": "In our tests on 54 crystals with direct gaps over 1.2 eV, it missed the refractive index measured below the gap by 3% on average, while Abbe numbers were about a quarter too high, and absorption near the edge was often only half the measured."}, "notes": ["Local fields would lower the index and the absorption most for light polarised perpendicular to its layers. In our tests on four layered semiconductors, that index less the one within the layers was 0.2 to 0.6 too high, so a large birefringence may be half the real one, and a small one many times too small or of the wrong sign. If p, d or f levels of W form a band edge, spin–orbit coupling mixes them, which can brighten a weak or forbidden transition, though not one that parity forbids, and can shrink the spread between polarisations.", "The onsets share the error of HSE06's gap. In our tests on 35 oxides of early transition metals to which it gave over 4 eV, HSE06's gap was always wider than the measured one, mostly an edge of absorption, by 1.0 eV on average.", "The remaining notes are on the crystal's structure and ground state.", "In a wide-gap oxide of Ti, V, Nb, Ta, Mo or W, the gap in r²SCAN+rVV10 is typically 0 to 15% below the measured edge of absorption, by our tests.", "With spin–orbit coupling a gap in r²SCAN+rVV10 is usually too narrow, so it needn't be nearer the real one than the gap without."], "caution": "Some of these results are doubtful; see the notes after them.", "values": {"refractive_index_at_long_wavelengths": 1.94, "electronic_permittivity": 3.77, "refractive_index_at_589_nm": 1.98, "refractive_index_at_589_nm_by_polarisation": {"across c": 1.97, "along c": 2.01}, "birefringence_at_long_wavelengths": 0.043, "birefringence_at_589_nm": 0.046, "abbe_number": 33, "onset_of_direct_absorption_at_1_per_μm_eV": 5.37, "onset_above_band_gap_eV": 0.07, "onset_of_direct_absorption_at_10_per_μm_eV": 5.79, "direct_absorption_at_589_nm_per_μm": 0, "efficiency_of_an_ideal_solar_cell_0.5_μm_thick_by_direct_absorption_percent": 0.0}, "structure": {"cell": {"a": 5.896, "c": 5.618}, "sites": [["Hf", "1a", 0, 0, 0], ["W", "2d", "1/3", "2/3", 0.3063], ["O", "2d", "1/3", "2/3", 0.6127], ["O", "6i", 0.1665, 0.8335, 0.2066]], "relaxed_in": "r²SCAN+rVV10", "starting_structure": "a calculated one from the Open Quantum Materials Database"}, "ground_state": {"method": "r²SCAN+rVV10", "program": "dft", "energy_above_hull_meV_per_atom": 77, "magnetic_order": "none"}, "notes_on_the_results": {"notes": ["Every transition is moved up by 1.06 eV, which makes the least direct gap 5.35 eV, as in HSE06. The band gap in HSE06 is 5.30 eV, and without phonons nothing is absorbed between the two.", "The transition across r²SCAN+rVV10's least direct gap, at Γ, is weak: its Kane energy 2|p|²/m is 0.82 eV, as a mean over polarisations (0.03 across c and 2.4 along c). Several states lie at each end, and the Kane energy is summed over those at one end. The first transition at that point whose mean Kane energy is 1 eV or more lies 0.65 eV higher.", "Some polarisation reaches 1 per μm at 5.35 eV, and at 5.52 eV all of them do, a spread of 0.17 eV. By axis, it is first reached at 5.52 eV across c and 5.35 eV along c.", "Up to 12 eV, the mean ε₂, smoothed, has peaks of 7.8 at 6.8 eV and 4.2 at 10.7 eV.", "Spin–orbit coupling, which is left out, narrows the least direct gap by 0.18 eV, and may move the onsets by as much."]}, "run_times": {"this_property": ["HSE06 single point with band energies (11 atoms, 48 k-points, bands at 1 k-point): 13 s on 16 vCPUs (AMD EPYC).", "r²SCAN+rVV10 single point with independent-particle optics, 2 runs (11 atoms, 5×5×5 k-mesh): 11 s (1 k-point for the optics, 36 empty bands) and 3.5 min (51 empty bands) on 4 vCPUs (AMD EPYC).", "Together these used 18 vCPU-minutes."]}}